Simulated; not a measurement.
{"formula": "BiAs2S4", "space_group": "P1", "property": "lattice thermal conductivity", "of": {"temperature_K": 300}, "method": {"name": "the phonons' Boltzmann equation with three-phonon, four-phonon and isotope scattering, and wave-like tunnelling between branches, on forces from r²SCAN+rVV10", "program": "The DFT code, phono3py 4.13 and FourPhonon 1.3, with our own scripts for the force constants", "known_error": "In our test of r²SCAN near 300 K on 7 crystals with such strongly damped phonons, it was typically a factor of 1.4 from the measured value, and mostly too low."}, "notes": ["Bi and As are ordered here on sites with like surroundings, over which a real sample may mix them at random. The conductivity is the ordered model's. Scattering by disorder is left out, so the disordered alloy's may be several times lower, above all where it mixes unlike masses.", "The conductivity is a mean over directions, for the perfect lattice as it is at 0 K, whether or not that survives to this temperature.", "The force constants were fitted to the forces in 296 randomly displaced supercells, with Born charges found by perturbation theory with r²SCAN.", "The strongest bonds set the cubic forces' share, which says little of a loosely held atom.", "The carriers' medians are weighted by the heat that each mode carries, and that of the free path needn't be the product of the other two. These medians follow whichever modes still carry the heat, so more scattering can raise them.", "Branches are counted from the lowest at each wavevector.", "The phonons' mesh has 567 wavevectors, and a listed mode's share of the heat is that of all its equivalent wavevectors together. The modes nearest Γ also stand for the longer waves that the mesh misses, so their shares, and those of the lowest frequencies, depend on the mesh.", "Tunnelling between branches is in the conductivity, and is left out of the shares of the heat and of the medians.", "An element's sites are numbered in the order in which the structure lists them.", "Wavevectors q are in the reciprocal axes of the conventional cell.", "The vibrations are calculated without spin–orbit coupling, which can shift them with such heavy atoms.", "The remaining notes are on the crystal's structure and ground state.", "Without spin–orbit coupling, the gap in r²SCAN+rVV10 of a compound of Pb, Bi or Po can be far wider than the real one, as it is in PbTe and Bi₂Te₃.", "With spin–orbit coupling a gap in r²SCAN+rVV10 is usually too narrow, so it needn't be nearer the real one than the gap without."], "caution": "Some of these results are doubtful; see the notes after them.", "values": {"conductivity_W_per_m_K": 0.6, "conductivity_by_axis_W_per_m_K": {"a": 0.6, "b": 0.67, "c": 0.57}, "principal_conductivities_W_per_m_K": [0.45, 0.49, 0.86], "isotopically_pure_conductivity_W_per_m_K": 0.6, "conductivity_in_100_nm_grains_W_per_m_K": 0.5, "conductivity_by_axis_within_one_100_nm_grain_W_per_m_K": {"a": 0.51, "b": 0.54, "c": 0.48}, "frequency_below_which_heat_is_carried_in_100_nm_grains_cm-1": {"50%": 25, "90%": 102}, "percent_of_heat_by_the_lowest_three_branches_in_100_nm_grains": 73, "lattice_thermal_diffusivity_mm2_per_s": 0.39, "isochoric_heat_capacity_MJ_per_m3_K": 1.55, "heat_carriers": {"median_free_path_nm": 17, "median_speed_km_per_s": 1.5, "median_lifetime_ps": 10, "percent_of_heat_capacity_that_carries_half_the_heat": 0.42}, "frequency_below_which_heat_is_carried_cm-1": {"50%": 23, "90%": 73}, "percent_of_heat_by_frequency_cm-1": {"0 to 20": 36, "20 to 40": 43, "40 to 60": 9, "60 to 80": 3, "80 to 100": 1, "100 to 120": 2, "120 to 140": 1, "over 140": 5}, "percent_of_heat_by_branch": {"1": 25, "2": 28, "3": 26, "4": 4, "5": 2, "6": 2, "7 to 42": 13}, "modes_that_carry_the_most_heat": [{"branch": 3, "at": "q = (1/9, 0, 0)", "equivalent_wavevectors": 2, "frequency_cm-1": 21, "speed_km_per_s": 3.5, "lifetime_ps": 18, "percent_of_heat": 3.6}, {"branch": 3, "at": "q = (0, 0, 1/7)", "equivalent_wavevectors": 2, "frequency_cm-1": 21, "speed_km_per_s": 3.3, "lifetime_ps": 17, "percent_of_heat": 3.2}, {"branch": 3, "at": "q = (1/9, −1/9, 0)", "equivalent_wavevectors": 2, "frequency_cm-1": 23, "speed_km_per_s": 3.6, "lifetime_ps": 14, "percent_of_heat": 3.0}, {"branch": 2, "at": "q = (0, 1/9, 0)", "equivalent_wavevectors": 2, "frequency_cm-1": 10, "speed_km_per_s": 2.0, "lifetime_ps": 46, "percent_of_heat": 2.8}, {"branch": 3, "at": "q = (0, 1/9, −1/7)", "equivalent_wavevectors": 2, "frequency_cm-1": 25, "speed_km_per_s": 3.3, "lifetime_ps": 14, "percent_of_heat": 2.7}, {"branch": 3, "at": "q = (0, 1/9, 0)", "equivalent_wavevectors": 2, "frequency_cm-1": 15, "speed_km_per_s": 2.6, "lifetime_ps": 25, "percent_of_heat": 2.6}, {"branch": 1, "at": "q = (0, 1/9, 0)", "equivalent_wavevectors": 2, "frequency_cm-1": 8, "speed_km_per_s": 1.8, "lifetime_ps": 47, "percent_of_heat": 2.3}, {"branch": 1, "at": "q = (1/9, −1/9, 0)", "equivalent_wavevectors": 2, "frequency_cm-1": 9, "speed_km_per_s": 1.6, "lifetime_ps": 46, "percent_of_heat": 1.8}], "heat_capacity_weighted_anharmonic_linewidth_percent_of_frequency": 4.4, "cubic_forces_at_classical_thermal_displacements_percent_of_harmonic": 18, "four_phonon_percent_of_heat_carrying_phonons_scattering": 12, "tunnelling_percent_of_conductivity": 25}, "structure": {"cell": {"a": 7.033, "b": 7.358, "c": 7.817, "alpha": 98.87, "beta": 109.88, "gamma": 108.39}, "sites": [["Bi", "1a", 0, 0, 0], ["Bi", "1a", 0.2053, 0.4585, 0.7309], ["As", "1a", 0.1472, 0.7736, 0.4078], ["As", "1a", 0.626, 0.3143, 0.3332], ["As", "1a", 0.6443, 0.2437, 0.8476], ["As", "1a", 0.6498, 0.6596, 0.4596], ["S", "1a", 0.2532, 0.7986, 0.1764], ["S", "1a", 0.3595, 0.2219, 0.5792], ["S", "1a", 0.3915, 0.2979, 0.0425], ["S", "1a", 0.5547, 0.9369, 0.8821], ["S", "1a", 0.8205, 0.8031, 0.2839], ["S", "1a", 0.863, 0.1572, 0.693], ["S", "1a", 0.9212, 0.6924, 0.7318], ["S", "1a", 0.9773, 0.4051, 0.3378]], "relaxed_in": "r²SCAN+rVV10", "starting_structure": "a calculated one from the Alexandria database"}, "ground_state": {"method": "r²SCAN+rVV10", "program": "dft", "energy_above_hull_meV_per_atom": 90, "magnetic_order": "none"}, "notes_on_the_results": {"notes": ["The direction of the lowest principal value lies 39° from the normal to a and c.", "The conductivity would be 11% higher without four-phonon scattering, and unchanged in the relaxation-time approximation.", "Our own correction for the longest sound waves, which phono3py's mesh samples poorly, gives 13% of the conductivity.", "The grains' walls are taken to scatter every phonon. The conductivity in grains includes 0.15 W/(m K) of tunnelling, which was calculated again with the walls' scattering added to the modes' widths. The values by axis within one grain include tunnelling.", "Tunnelling isn't calculated again for the mean values without four-phonon scattering and with one isotope of each element, but is held at 0.15 W/(m K).", "By the fitted force constants, the lowest optical mode at Γ is 35 cm⁻¹, with 75% of its kinetic energy on Bi (61% on Bi2 and 14% on Bi1), 13% on S and 12% on As; and the lowest mode of the waves that double the cell, at q = (1/2, 0, 1/2), is 23 cm⁻¹, with 63% of its kinetic energy on Bi (59% on Bi2), 23% on S and 14% on As (10% on As1). Under 40 cm⁻¹ the fit can be off by tens of cm⁻¹, and can hide a weak instability. A mode can be low because its atoms are heavy, so these shares needn't show which atom is held most loosely.", "At 300 K its phonons are strongly damped. Heat then also shifts their frequencies, which is left out, and can change the value by a third or more.", "A separate calculation of its harmonic spectrum, by frozen waves, found no imaginary mode at its own wavevectors."]}, "run_times": {"this_property": ["Drawing of randomly displaced supercells: 3 s on 4 vCPUs (Intel Xeon).", "r²SCAN+rVV10 single point, 112 runs: from 7 s (56 atoms, 2×2×2 k-mesh) to 44 s (70 atoms, 6 k-points) on 16 vCPUs, summing to 29 min.", "r²SCAN+rVV10 single point, 18 runs: from 3 s (56 atoms, 2×2×2 k-mesh) to 4 s (70 atoms, 9 k-points) on one H100 GPU, summing to 63 s.", "r²SCAN+rVV10 single point, 170 runs: from 13 s (42 atoms, 6 k-points) to 5.2 min (56 atoms, 12 k-points) on 4 vCPUs, summing to 2.2 h.", "r²SCAN DFPT permittivity and Born charges with their ground state (14 atoms, 48 k-points, further k-points of its own for the field's response): 74 s on 16 vCPUs (AMD EPYC).", "phono3py and FourPhonon, phonon Boltzmann transport with three-phonon scattering and randomly sampled four-phonon processes, after a fit of force constants to given forces (14 atoms, 567 three-phonon q-points): 21 min on 32 vCPUs (Intel Xeon).", "Together these used 28 vCPU-hours and 63 s of an H100."]}}